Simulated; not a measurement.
{"formula": "Tl2CdMnBr6", "space_group": "R-3", "property": "refractive index and optical absorption", "method": {"name": "r²SCAN+U+rVV10 by independent particles, moved to HSE06's gap, without excitons, local fields, phonons or spin–orbit coupling", "program": "dft", "known_error": "We have no test on magnets, and in our tests on 54 other crystals with direct gaps over 1.2 eV, it missed the refractive index measured below the gap by 3% on average."}, "notes": ["In a magnet one shift for all transitions is crude, and those within an ion's own shell, which colour many such crystals, are missing. Its magnetic order, with its orbitals, has less symmetry than the given structure, and so adds to any difference between polarisations. Domains, or warmth, would average that part out. If p, d or f levels of Tl form a band edge, spin–orbit coupling mixes them, which can brighten a weak or forbidden transition, though not one that parity forbids.", "The onsets share the error of HSE06's gap. In our tests on 44 magnetic insulators of 3d metals, HSE06 missed the measured gap, mostly an edge of absorption, by 0.7 eV on average, and was usually too wide.", "The remaining notes are on the crystal's structure and ground state.", "In our tests on five chlorides and bromides, the gap in r²SCAN with a U was up to 1.5 eV too narrow.", "r²SCAN+U+rVV10 can choose the wrong magnetic order, or give one to a crystal that really has none."], "caution": "Some of these results are doubtful; see the notes after them.", "values": {"refractive_index_at_long_wavelengths": 2.1, "electronic_permittivity": 4.42, "refractive_index_at_589_nm": 2.18, "refractive_index_at_589_nm_by_polarisation": {"across c": 2.2, "along c": 2.15}, "birefringence_at_long_wavelengths": 0.043, "birefringence_at_589_nm": 0.048, "abbe_number": 18, "onset_of_direct_absorption_at_1_per_μm_eV": 3.65, "onset_above_band_gap_eV": 0.64, "onset_of_direct_absorption_at_10_per_μm_eV": 4.21, "direct_absorption_at_589_nm_per_μm": 0, "efficiency_of_an_ideal_solar_cell_0.5_μm_thick_by_direct_absorption_percent": 0.9}, "structure": {"cell": {"a": 7.608, "c": 17.936}, "sites": [["Tl", "6c", 0, 0, 0.2531], ["Cd", "3a", 0, 0, 0], ["Mn", "3b", 0, 0, 0.5], ["Br", "18f", 0.007, 0.4345, 0.2495]], "relaxed_in": "r²SCAN+U+rVV10 (U = 1.7 eV on Mn)", "starting_structure": "a calculated one from the Alexandria database"}, "ground_state": {"method": "r²SCAN+U+rVV10", "program": "dft", "energy_above_hull_meV_per_atom": 51, "magnetic_order": "antiferromagnetic"}, "notes_on_the_results": {"notes": ["Every transition is moved up by 0.56 eV, which makes the least direct gap 3.01 eV, as in HSE06. That is also its band gap.", "The transition across r²SCAN+U+rVV10's least direct gap is forbidden or nearly so: its Kane energy 2|p|²/m is under 0.01 eV. The first transition at that point whose mean Kane energy is 1 eV or more lies 0.87 eV higher.", "Direct absorption that is under 1 per μm, but can still matter in a thick piece, begins at the least direct gap of 3.01 eV.", "The polarisations' onsets lie close together: their spread, from where one reaches 1 per μm to where all do, is 0.03 eV.", "Up to 10 eV, the mean ε₂, smoothed by 0.1 eV, has a peak of 8.0 at 6.6 eV.", "Sunlight (AM1.5G) offers 1.8 mA/cm² above the band gap of 3.01 eV, of which a film 500 nm thick on a mirror, with no reflection at its front, absorbs 0.4. With only the radiative loss of a perfect absorber with that gap, a film's efficiency would be 0.9%.", "The order of its spins splits polarisations that the given structure makes alike, so the spread of the onsets is unsure, and the birefringence may owe something to that order."]}, "run_times": {"this_property": ["HSE06 single point with band energies (20 atoms, 12 k-points, bands at 7 k-points, spin-polarised): 79 s on 32 vCPUs (Intel Xeon).", "r²SCAN+U+rVV10 single point with independent-particle optics (20 atoms, 108 k-points, 218 bands, k·p interpolation between the k-points, spin-polarised): 5.3 min on 16 vCPUs (Intel Xeon).", "r²SCAN+U+rVV10 single point with independent-particle optics (20 atoms, 108 k-points, 1 k-point for the optics, 48 empty bands, spin-polarised): 83 s on 16 vCPUs (Intel Xeon).", "Together these used 2.5 vCPU-hours."]}}